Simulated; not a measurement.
{"material": "amorphous GeO₂", "defect": "interstitial Na", "method": "These results are calculated by density functional theory, in the hybrid HSE06 unless a key names another functional. The film is modelled by 6 periodic cells, with no surface, which were chosen from 11 for a low energy and a wide gap. First the learned potential PET-MAD-S 1.6 quenched them from the melt at about 60 K/ps, with springs to keep hot anions from pairing. r²SCAN then aged each by keeping whichever of over 100 local disturbances lowered it, and r²SCAN+rVV10 relaxed it to zero stress. Plain r²SCAN then relaxed its atoms once more. Each site is a random hollow of a cell. The film only relaxes about the defect, and isn't melted or annealed with it, so an impurity that was there during growth may be bonded otherwise. The search can move the defect by a bond or more, and to another place at each charge. Our plane-wave PAW DFT code relaxed each charge at fixed volume and spin, first in r²SCAN (500 eV) from distorted starts and from the neighbouring charges' structures, and then in HSE06 (450 eV) from the best of those, at the k-point (¼, ¼, ¼), with Γ too for the band edges. Spin–orbit coupling and zero-point motion are left out. Charged cells have Kumagai and Oba's correction, and vertical levels that of Gake et al., both in our own code, with the film's dielectric constants from perturbation theory in r²SCAN, at Γ in one to three of its cells.", "known_error": "In our tests, mostly on vacancies, H and main-group guests in oxides and nitrides, a site's thermodynamic level in HSE06 moved by 0.05 eV in VASP at the same structures (root mean square), by 0.2 in a cell four times as large, and by 0.2 with 60% more starts, which moved a mean of six sites by 0.1. Most hardly moved, and a few by 1 eV or more. Those starts moved HSE06's vertical levels by 0.4 eV, and formation energies in both HSE06 and r²SCAN by 0.2, apart from two sites in Si₃N₄. Where we compared them, HSE06's gaps of such cells lay from about 1.5 eV under measured ones (SiO₂ and AlN) to about 1 over (Nb₂O₅), so whether a level near an edge is in a real film's gap isn't settled.", "check_against_measurements": "In HSE06, eleven vertical levels in amorphous oxides were 0.9 eV from measured absorption, photoemission and detrapping energies (root mean square), which misses our bar of 0.6, though an absorption also has the attraction that these leave out. The error in a change was 1.2 eV, against 2.1 for predicting none. HSE06's thermodynamic levels in two silicate glasses failed against redox potentials in melts: under 80% of pairs were in order, and changes were worse than predicting none. A melt compensates each charge and these cells don't, and the errors follow the defect's charge, by about 1 eV for each unit.", "definitions": "A level is the Fermi level at which two relaxed charges are equal in energy, whatever barrier lies between them. A vertical level keeps the atoms of its first charge, and has no attraction between electron and hole. Each method's edges are its own highest filled and lowest empty levels of the same cell with nothing added. They can be tail states, and they and the film's own traps can lie on the miscoordinated atoms that a fast quench leaves. U is the level at which a charge gains an electron less that at which it loses one. It is given only at sites where every carrier is on or beside the defect, and the spin on the Na changes in both steps with no bond between anions made or broken, so its mean needn't be the difference of the mean levels. A carrier counts as spread if under about half of it lies in a sphere of 15 atoms' volume. So small a cell can't hold a shallow, hydrogen-like state. A state with no unpaired electron is spin-restricted. Each method has its own state of each charge, which is the lowest that it found, except that one with a spread carrier has to be 0.7 eV lower to count, and one with a carrier trapped elsewhere 0.5 eV. Charges that weren't tried can be lower, as the film itself can trap further carriers. A bond is any contact within 0.45 Å of the covalent radii's sum that no third atom bridges at over 80°. Formation energies have the Fermi level at the method's own valence edge, and exchange atoms with bcc Na. They leave out what the glass itself gained, where undoing the defect shows a gain. If the Na held all the change, its formal valence would be the charge. An atom's spin or share is that in its Voronoi cell.", "charges_tried": ["+1", "0"], "site": "6 of 6", "place_angstrom": [11.31, 11.65, 9.1], "the_host_cells_atoms_by_number_of_bonds_in_r2scan": {"Ge": {"4": 36}, "O": {"2": 72}}, "structure_before_relaxing_made_from_the_r2scan_host": {"lattice_angstrom": [[12.216, -0.336, -0.375], [-0.352, 12.298, 0.174], [-0.378, 0.186, 11.481]], "positions_angstrom": {"Ge1": [4.86, 0.44, 0.19], "Ge2": [6.83, 8.52, 10.1], "Ge3": [-0.54, 3.35, 10.43], "Ge4": [0.73, 9.36, 10.86], "Ge5": [4.32, 2.21, 8.97], "Ge6": [9.07, 8.0, 1.31], "Ge7": [1.39, 0.42, 5.83], "Ge8": [5.92, 10.61, 8.27], "Ge9": [1.84, 3.31, 5.37], "Ge10": [2.24, 6.26, 4.77], "Ge11": [1.4, 2.48, 8.1], "Ge12": [11.34, 9.26, 7.46], "Ge13": [0.03, 0.58, 3.05], "Ge14": [2.13, 7.08, 8.0], "Ge15": [7.05, 9.04, 5.98], "Ge16": [1.27, 8.75, 3.51], "Ge17": [6.58, 1.39, 7.22], "Ge18": [6.08, 2.75, 1.65], "Ge19": [10.29, 5.98, 3.48], "Ge20": [3.29, 4.46, 1.14], "Ge21": [4.14, 5.23, 9.86], "Ge22": [1.81, 9.72, 6.42], "Ge23": [4.03, 10.02, 10.54], "Ge24": [-0.35, 6.58, 10.3], "Ge25": [3.63, 7.49, 2.4], "Ge26": [1.88, 1.79, 1.03], "Ge27": [6.91, 4.95, 11.27], "Ge28": [7.38, 5.02, 2.96], "Ge29": [11.21, 3.07, 3.67], "Ge30": [9.01, 1.97, 5.55], "Ge31": [6.43, 7.96, 3.19], "Ge32": [9.42, 6.96, 6.29], "Ge33": [11.46, 10.01, 1.29], "Ge34": [9.22, 1.82, 8.48], "Ge35": [9.28, 11.52, 6.87], "Ge36": [8.71, 6.24, 9.04], "O37": [11.63, 1.87, 2.5], "O38": [2.03, 3.4, 1.7], "O39": [2.29, 3.55, 7.04], "O40": [2.88, 4.55, 10.86], "O41": [0.54, 10.41, 0.48], "O42": [0.18, 3.42, 8.85], "O43": [-0.02, 9.72, 9.33], "O44": [9.75, 2.62, 7.01], "O45": [10.88, 11.55, 1.84], "O46": [1.59, 0.6, 2.27], "O47": [3.52, 6.52, 8.88], "O48": [2.37, 8.69, 2.14], "O49": [0.56, 1.89, -0.12], "O50": [5.15, 1.23, 10.16], "O51": [9.58, 0.33, 5.34], "O52": [1.99, 6.26, 6.47], "O53": [7.41, 7.42, 8.84], "O54": [8.11, 7.6, -0.08], "O55": [2.33, 1.67, 4.97], "O56": [-0.35, 4.98, 11.04], "O57": [7.47, 2.04, 8.59], "O58": [10.27, 6.95, 2.03], "O59": [6.99, 3.31, 3.04], "O60": [6.51, 3.29, 11.62], "O61": [4.78, 3.91, 1.82], "O62": [9.41, 0.08, 8.22], "O63": [2.63, 1.84, 9.15], "O64": [5.15, 8.23, 2.01], "O65": [6.4, 11.95, 7.29], "O66": [4.89, 1.72, 7.39], "O67": [8.73, 5.37, 3.98], "O68": [9.08, 5.65, 7.42], "O69": [2.01, 11.43, 6.69], "O70": [8.31, 10.18, 6.35], "O71": [6.22, 6.23, 3.46], "O72": [10.04, 9.28, 0.63], "O73": [10.02, 8.15, 7.45], "O74": [4.78, 3.89, 8.95], "O75": [5.81, 9.23, 7.19], "O76": [5.75, 1.04, 1.59], "O77": [2.24, 9.49, 4.76], "O78": [9.56, 2.81, 4.15], "O79": [-0.15, 12.2, 4.83], "O80": [3.34, 1.26, 0.28], "O81": [10.88, 10.87, 7.05], "O82": [10.2, 6.75, 9.81], "O83": [3.65, 7.04, 4.11], "O84": [11.3, 4.65, 2.97], "O85": [0.3, 7.75, 11.42], "O86": [0.6, 6.76, 8.8], "O87": [2.43, 4.57, 4.33], "O88": [7.99, 8.47, 2.6], "O89": [8.1, 4.91, 10.01], "O90": [4.17, 11.19, 11.86], "O91": [10.01, 2.49, 9.87], "O92": [5.13, 8.65, 10.6], "O93": [2.62, 8.74, 7.64], "O94": [0.89, 7.09, 3.99], "O95": [7.26, 2.0, 5.72], "O96": [0.08, 3.34, 5.4], "O97": [2.45, 9.33, 10.61], "O98": [4.36, 10.87, 9.03], "O99": [10.63, 6.73, 5.05], "O100": [-0.19, 9.58, 3.14], "O101": [7.88, 5.41, 1.32], "O102": [7.87, 7.52, 5.71], "O103": [6.14, 9.1, 4.48], "O104": [7.12, 10.16, 9.5], "O105": [0.17, 9.12, 6.52], "O106": [5.48, 5.87, 10.8], "O107": [0.64, 1.18, 7.22], "O108": [3.06, 6.14, 1.46], "Na109": [11.31, 11.65, 9.1]}}, "gap_in_hse06_ev": 5.16, "gap_in_r2scan_ev": 3.88, "levels": [{"charges": "+1/0", "above_valence_edge_in_hse06_ev": 4.98, "below_conduction_edge_in_hse06_ev": 0.18, "above_valence_edge_in_r2scan_ev": 3.94, "notes_on_hse06": ["Here a carrier lies mainly on the film's atoms beyond the defect's first neighbours at charge 0, in a trap that the film has anyway or that the defect made."]}], "states_in_hse06": [{"charge": "+1", "unpaired_electrons": 0, "lowest_of_the_charges_tried_at_fermi_levels": "below 4.98 eV", "formation_energy_in_r2scan_ev": -5.2, "correction_included_in_hse06_ev": 0.38, "bonds_of_the_added_Na": "O at 2.42, O at 2.50, O at 2.52, O at 2.71, O at 2.76 Å", "unpaired_electrons_tried_in_either_method": [0], "starts": {"HSE06": 1, "r²SCAN": 7}, "largest_force_ev_per_angstrom": 0.016, "relaxed_positions_of_atoms_that_moved_over_0.15_angstrom": {"O38": [2.12, 3.29, 1.52], "O41": [0.42, 10.46, 0.37], "O49": [0.57, 1.8, -0.24], "O62": [9.54, 0.15, 8.31], "O63": [2.62, 1.99, 9.19], "O65": [6.54, 11.95, 7.37], "O76": [5.57, 1.11, 1.64], "O80": [3.15, 0.77, 0.19], "O81": [10.79, 10.88, 7.25], "O90": [4.38, 11.16, 11.86], "Na109": [11.46, 11.83, 9.37]}}, {"charge": "0", "unpaired_electrons": 1, "carriers": "some trapped elsewhere in the film", "lowest_of_the_charges_tried_at_fermi_levels": "above 4.98 eV", "formation_energy_in_r2scan_ev": -1.26, "bonds_of_the_added_Na": "O at 2.47, O at 2.53, O at 2.58, O at 2.64, O at 2.67 Å", "atoms_with_most_spin": [{"atom": "Ge3", "spin": 0.47, "from_the_added_atom_angstrom": 3.4, "bonds": "O at 1.80, O at 1.85, O at 1.93, O at 1.95 Å"}, {"atom": "O56", "spin": 0.17, "from_the_added_atom_angstrom": 5.2, "bonds": "Ge at 1.72, Ge at 1.95 Å"}, {"atom": "O91", "spin": 0.13, "from_the_added_atom_angstrom": 2.5, "bonds": "Ge at 1.71, Ge at 1.93, Na at 2.53 Å"}], "other_minima": [{"uncorrected_energy_over_this_in_hse06_ev": 0.17, "unpaired_electrons": 1, "carriers": "some spread over the cell"}], "unpaired_electrons_tried_in_either_method": [1], "starts": {"HSE06": 3, "r²SCAN": 15}, "largest_force_ev_per_angstrom": 0.019, "relaxed_positions_of_atoms_that_moved_over_0.15_angstrom": {"Ge3": [-0.73, 3.34, 10.73], "Ge4": [0.73, 9.52, 10.83], "Ge7": [1.33, 0.49, 6.0], "Ge9": [1.73, 3.37, 5.53], "Ge11": [1.25, 2.6, 8.3], "Ge14": [2.28, 7.15, 7.99], "Ge17": [6.47, 1.27, 7.18], "Ge20": [3.36, 4.44, 0.95], "Ge21": [4.32, 5.24, 9.7], "Ge24": [-0.15, 6.61, 10.37], "Ge26": [1.94, 1.58, 0.99], "Ge27": [7.07, 4.86, 11.23], "Ge34": [9.12, 1.58, 8.51], "Ge35": [9.23, 11.43, 6.69], "Ge36": [8.87, 6.18, 9.05], "O38": [2.32, 3.2, 1.53], "O39": [2.08, 3.69, 7.2], "O40": [3.03, 4.61, 10.69], "O41": [0.43, 10.57, 0.42], "O42": [-0.06, 3.36, 9.06], "O43": [-0.13, 10.01, 9.36], "O44": [9.61, 2.49, 7.09], "O46": [1.6, 0.68, 2.44], "O47": [3.72, 6.55, 8.75], "O49": [0.63, 1.71, -0.15], "O50": [5.05, 1.36, 10.25], "O53": [7.54, 7.34, 8.87], "O55": [2.29, 1.74, 5.21], "O56": [0.09, 5.08, 11.11], "O57": [7.38, 1.78, 8.6], "O60": [6.71, 3.2, 11.62], "O61": [4.94, 4.04, 1.55], "O62": [9.38, -0.15, 8.11], "O63": [2.57, 2.0, 9.27], "O65": [6.36, 11.85, 7.17], "O66": [4.78, 1.56, 7.42], "O70": [8.3, 10.11, 6.09], "O74": [4.85, 3.86, 8.78], "O76": [5.6, 1.11, 1.6], "O79": [-0.2, 12.34, 4.96], "O80": [3.14, 0.55, 0.28], "O81": [10.86, 10.84, 6.88], "O82": [10.38, 6.69, 9.77], "O85": [0.31, 7.95, 11.43], "O86": [0.8, 7.0, 8.9], "O89": [8.33, 4.84, 10.04], "O90": [4.51, 11.14, 11.81], "O91": [10.05, 1.8, 9.93], "O93": [2.76, 8.81, 7.62], "O97": [2.45, 9.57, 10.6], "O106": [5.69, 5.79, 10.63], "O107": [0.62, 1.18, 7.45], "Na109": [11.13, 12.04, 9.78]}}]}